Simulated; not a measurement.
{"material": "amorphous In₅₁Zn₄₉ oxide", "nominal_atomic_percent": {"In": 22.62, "O": 55.65, "Zn": 21.73}, "how_its_cells_were_made": "The learned potential PET-MAD-S 1.6 cooled 6 melts of about 97 atoms (starting temperature 2900 to 3500 K) at 63 to 210 K/ps, with its pressure corrected to DFT's, to 45% of their starting temperature, and then to 300 K in a few ps. VASP, in r²SCAN+rVV10 without spin, then relaxed each glass's atoms and volume at 0 K. Springs kept the hot anions from pairing. So fast a quench leaves more disorder than a real glass has, and the composition may really crystallise or unmix.", "cells": 6, "density": {"method": "The volume that VASP's r²SCAN+rVV10 gave after the learned potential's quench.", "known_error": "It was 4% from the measured density (root mean square) in 45 oxide glasses and dense films.", "g_per_cm3": 6.25}, "thermal_conductivity": {"method": "Calculated by the harmonic theory of Allen and Feldman, in r²SCAN+rVV10 without spin, by our plane-wave PAW DFT code. That relaxed each cell's atoms again at its volume, to 0.003 eV/Å, and found its force constants by perturbation theory, at 500 eV and Γ. They were interpolated to 4×4×4 wavevectors, with the long-ranged forces of the Born charges. A mode's diffusivity sums its couplings to the others by the heat flux, and we gave that sum's delta function a Gaussian's standard deviation of 0.94 to 0.98 meV, which is four spacings of the lower half of the modes. The modes have Bose–Einstein statistics, and the structure is frozen at every temperature. Anharmonicity, the long free paths of sound waves, any electrons' heat and a film's interfaces are left out.", "known_error": "It usually reads low, and it failed its check on films. For about 55 bulk oxide glasses at room temperature, it gave a median 0.8 of the measured value, and 0.65 to 1.1 for eight in ten. About a quarter of those were measured as diffusivities, which we multiplied by our own heat capacities. For 19 oxide and nitride films the median was 0.8 too, but that range was 0.5 to 1.6, and it predicted the changes between one laboratory's films no better than assuming none. In–Zn and In–Ga–Zn oxides read 0.45 to 0.75, and no oxide of Hf or Zr could be checked. Other temperatures are nearly unchecked, and the cold values can be much lower still, as Si₃N₄'s was at 100 K.", "numerical_tests": "In tests on three to fourteen oxide cells each, other k-points, a higher cutoff or HSE06 moved the value at 300 K by under 2%. Twice the atoms moved Al₂O₃'s by 2%, and SiO₂'s by −1 ± 8%. VASP's force constants, with our own sum, agreed within 3% in two cells.", "cautions": ["Some of these results are doubtful; see the notes after them."], "at_300_k_w_per_m_k": 0.761, "its_standard_error_over_the_cells": 0.02, "by_cell_at_300_k_w_per_m_k": {"1": 0.738, "2": 0.744, "3": 0.791, "4": 0.769, "5": 0.701, "6": 0.824}, "thermal_diffusivity_at_300_k_mm2_per_s": 0.298, "by_temperature_w_per_m_k": {"100 K": 0.451, "150 K": 0.578, "200 K": 0.664, "250 K": 0.722, "300 K": 0.761, "400 K": 0.808, "500 K": 0.832, "600 K": 0.847}, "notes_on_the_results": {"cautions": ["In cells 3, 4 and 6, the Bragg reflections are near or over our limit for a glass, so there may be some crystalline order."]}}, "minimum_thermal_conductivity": {"method": "Cahill and Pohl's formula, for comparison, with the speeds of sound from Voigt's averages of VASP's r²SCAN+rVV10 elastic constants. For those a learned potential proposed how the ions follow a strain.", "known_error": "For about 75 oxides and nitrides, the value at 300 K was a median 1.0 times the measured one, and 0.7 to 1.6 for eight in ten. Such cells' Young's moduli average about a fifth under the measured ones, so the speeds are probably a tenth low.", "longitudinal_and_transverse_speeds_km_per_s": [4.91, 2.43], "at_300_k_w_per_m_k": 0.88, "at_high_temperature_w_per_m_k": 0.98}, "thermodynamics": {"method": "Our harmonic sums over the same r²SCAN+rVV10 modes of our DFT code, at constant volume.", "known_error": "They weren't checked against measurements. They leave out anharmonicity, expansion, the glass transition and the configurational entropy.", "heat_capacity_j_per_g_k": {"100 K": 0.193, "150 K": 0.275, "200 K": 0.336, "250 K": 0.379, "300 K": 0.409, "400 K": 0.446, "500 K": 0.466, "600 K": 0.478}, "vibrational_entropy_at_300_k_j_per_k_and_mole_of_atoms": 23.3, "zero_point_energy_mev_per_atom": 58.1}, "vibrations": {"method": "Our sums over the same harmonic r²SCAN+rVV10 modes and Allen–Feldman diffusivities of our DFT code, with the cells pooled. A participation ratio is 1 where all atoms share a mode's energy equally.", "known_error": "They weren't checked against measurements. In four cells of various glasses, VASP's wavenumbers agreed within about 5 cm⁻¹ (root mean square). So small a cell describes the lowest band poorly, and overstates a localised mode's participation ratio.", "columns": ["per cent of the modes", "their mean diffusivity in mm²/s", "per cent of the conductivity at 300 K", "their mean participation ratio at Γ", "per cent of the infrared intensity at Γ, by the Born charges of every cell"], "by_wavenumber_per_cm": {"0 to 50": [2.1, 0.816, 7.0, 0.19, 0.2], "50 to 100": [11.0, 0.433, 19.6, 0.3, 1.3], "100 to 150": [13.9, 0.378, 21.4, 0.34, 2.0], "150 to 200": [9.8, 0.365, 14.1, 0.36, 3.2], "200 to 250": [8.5, 0.246, 7.9, 0.36, 5.4], "250 to 300": [6.5, 0.154, 3.7, 0.28, 7.8], "300 to 350": [6.5, 0.173, 3.8, 0.24, 16.2], "350 to 400": [6.9, 0.221, 4.9, 0.25, 18.0], "400 to 450": [6.9, 0.248, 5.1, 0.26, 18.5], "450 to 500": [6.7, 0.236, 4.4, 0.26, 9.8], "500 to 550": [6.9, 0.217, 3.8, 0.25, 8.1], "550 to 600": [6.3, 0.194, 2.8, 0.21, 4.6], "600 to 650": [5.0, 0.12, 1.2, 0.13, 3.0], "650 to 700": [2.7, 0.051, 0.3, 0.05, 1.7], "700 to 750": [0.3, 0.009, 0.0, 0.02, 0.2]}}, "dielectric_response": {"method": "Perturbation theory in r²SCAN+rVV10 by our DFT code, on a shifted 2×2×2 mesh, with the ions' part from the harmonic modes at Γ. One soft mode can dominate that part in a cell, so these are medians over every cell.", "known_error": "These weren't themselves checked against measurements. In 356 oxide cells both constants were a median 2% above those of a method in VASP, whose static constant erred by about 25% against measured oxides. That one was 1.6 to 1.8 times too high for five of nine films with much La or Zr, and only 0.4 to 0.6 of the four highest measured constants, those of Nb₂O₅, SrTa₂O₆, LaLuO₃ and a bismuth borate.", "electronic_dielectric_constant": 4.49, "static_dielectric_constant": 14.0, "mean_born_charges_e": {"In": 3.18, "O": -2.12, "Zn": 2.12}}, "notes_on_the_results": {"remarks": ["2 of the 6 melts showed Bragg peaks at first, and ended amorphous only when cooled again, faster."]}, "run_times": ["r²SCAN+rVV10 relaxation, perturbation theory with a field and Allen–Feldman sums in our DFT code, 6 runs (97 to 99 atoms): 603 to 798 s each on 16 vCPUs (AMD EPYC)."]}